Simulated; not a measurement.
{"series": "A molecule breaks one of a surface atom's bonds (the etchant: HF; the proton's relay: H₂O; the surface: α-quartz SiO₂(0001) with 9.7 geminal silanols per nm²; the site: 1; the atom's end groups at first: F₂; the kind of bond: one to the solid; the earlier steps' gas: HF)", "what_changes": "the number of earlier steps on that atom", "about": "These values are gathered from the members' own records, and the series may have further members that aren't given here. A pair of members is compared in the methods that have both. The methods disagree on it if two put it in opposite orders, each by more than any stated margin, and it's otherwise too close to tell if one is within that margin. Signs are counted likewise. A percentage is null where the mean size is within the margin. Agreement between methods doesn't show that they're right.", "quantities": [{"quantity": "the barrier from the lowest earlier minimum on the surface to the saddle, in eV", "methods_and_checks": ["Plane-wave PAW DFT on slabs in the DFT code, with no zero-point terms. A learned potential proposed the structures, r²SCAN+rVV10 converged them, and any other method is a single point on those. Where 17 saddles from the same search were set against experiments, mostly for small molecules on silicon and metals, r²SCAN+rVV10's energy from the gas was off by 0.38 eV on average (70% of their mean size), and too low in 16. Against seven measured activation energies of eliminations from silanes, halodisilanes and germanes in the gas, r²SCAN+rVV10 with zero-point terms was off by 0.18 eV on average (8%), and missed our mark on the changes between like reactions (0.28 eV off, or about 100% of their mean size). On those molecules ωB97M-V (7%) and CCSD(T) (5%) met our marks. The highest step of one atom's removal didn't predict the measured activation energies of eight whole etches of Si and SiO₂, and missed our mark. Three of those, all by halogens or their atoms, had a stage for which no path to a stable product was found, and the other five were off by 0.8 eV on average (about 80%). RPBE has no dispersion term, so can put a state that dispersion binds, as it does a large adsorbed molecule, far too high. The methods' agreement is therefore also counted without it. A value “on a cluster” is a hybrid's on the slab, corrected to the named method on a cluster that is cut from it, and so isn't independent of that hybrid's."], "members": [{"member": "0, (*O)₂SiF₂, bond to *O (a back bond)", "note": "A proton is held on the way by the surface's own O, so the surface helps this path as a base or a relay would. ", "r²SCAN+rVV10": 0.91, "CCSD(T) on a cluster": 1.12, "HSE06-D3(BJ)": 1.06, "rev-vdW-DF2": 1.01, "RPBE": 1.35, "ωB97M-V": 1.03}, {"member": "1, (*O)SiF₃, bond to *O (a back bond)", "note": "Its own record lists a doubt.", "r²SCAN+rVV10": 1.1, "CCSD(T) on a cluster": 1.14, "HSE06-D3(BJ)": 1.27, "rev-vdW-DF2": 1.22, "RPBE": 1.89, "ωB97M-V": 1.09}], "agreement": {"margin": 0.03, "all methods but CCSD(T) on a cluster and RPBE": {"on_each_member's_sign": {"agree": 2, "disagree": 0}, "on_each_pair's_order": {"agree": 1, "disagree": 0}}, "all methods": {"on_each_member's_sign": {"agree": 2, "disagree": 0}, "on_each_pair's_order": {"agree": 0, "disagree": 0, "too_close_to_tell": 1}}, "HSE06-D3(BJ) against r²SCAN+rVV10": {"on_each_member's_sign": {"agree": 2, "disagree": 0}, "on_each_pair's_order": {"agree": 1, "disagree": 0}, "mean_difference": 0.16, "mean_absolute_difference_as_percent_of_the_mean_size": 15.9, "mean_absolute_difference_in_changes_between_members_as_percent_of_their_mean_size": 10.5}, "rev-vdW-DF2 against r²SCAN+rVV10": {"on_each_member's_sign": {"agree": 2, "disagree": 0}, "on_each_pair's_order": {"agree": 1, "disagree": 0}, "mean_difference": 0.11, "mean_absolute_difference_as_percent_of_the_mean_size": 10.9, "mean_absolute_difference_in_changes_between_members_as_percent_of_their_mean_size": 10.5}, "ωB97M-V against r²SCAN+rVV10": {"on_each_member's_sign": {"agree": 2, "disagree": 0}, "on_each_pair's_order": {"agree": 1, "disagree": 0}, "mean_difference": 0.055, "mean_absolute_difference_as_percent_of_the_mean_size": 6.5, "mean_absolute_difference_in_changes_between_members_as_percent_of_their_mean_size": 68.4}, "CCSD(T) on a cluster against r²SCAN+rVV10": {"on_each_member's_sign": {"agree": 2, "disagree": 0}, "on_each_pair's_order": {"agree": 0, "disagree": 0, "too_close_to_tell": 1}, "mean_difference": 0.125, "mean_absolute_difference_as_percent_of_the_mean_size": 12.4, "mean_absolute_difference_in_changes_between_members_as_percent_of_their_mean_size": 89.5}, "RPBE against r²SCAN+rVV10": {"on_each_member's_sign": {"agree": 2, "disagree": 0}, "on_each_pair's_order": {"agree": 1, "disagree": 0}, "mean_difference": 0.615, "mean_absolute_difference_as_percent_of_the_mean_size": 61.2, "mean_absolute_difference_in_changes_between_members_as_percent_of_their_mean_size": 184.2}}}, {"quantity": "the largest rise on the whole way from the reactants to the products, any desorption included, in eV", "methods_and_checks": ["Plane-wave PAW DFT on slabs in the DFT code, with no zero-point terms. A learned potential proposed the structures, r²SCAN+rVV10 converged them, and any other method is a single point on those. Where 17 saddles from the same search were set against experiments, mostly for small molecules on silicon and metals, r²SCAN+rVV10's energy from the gas was off by 0.38 eV on average (70% of their mean size), and too low in 16. Against seven measured activation energies of eliminations from silanes, halodisilanes and germanes in the gas, r²SCAN+rVV10 with zero-point terms was off by 0.18 eV on average (8%), and missed our mark on the changes between like reactions (0.28 eV off, or about 100% of their mean size). On those molecules ωB97M-V (7%) and CCSD(T) (5%) met our marks. The highest step of one atom's removal didn't predict the measured activation energies of eight whole etches of Si and SiO₂, and missed our mark. Three of those, all by halogens or their atoms, had a stage for which no path to a stable product was found, and the other five were off by 0.8 eV on average (about 80%). RPBE has no dispersion term, so can put a state that dispersion binds, as it does a large adsorbed molecule, far too high. The methods' agreement is therefore also counted without it. A value “on a cluster” is a hybrid's on the slab, corrected to the named method on a cluster that is cut from it, and so isn't independent of that hybrid's."], "members": [{"member": "0, (*O)₂SiF₂, bond to *O (a back bond)", "note": "A proton is held on the way by the surface's own O, so the surface helps this path as a base or a relay would. ", "r²SCAN+rVV10": 0.91, "CCSD(T) on a cluster": 1.12, "HSE06-D3(BJ)": 1.06, "rev-vdW-DF2": 1.01, "RPBE": 1.35, "ωB97M-V": 1.03}, {"member": "1, (*O)SiF₃, bond to *O (a back bond)", "note": "Its own record lists a doubt. It includes the relay's own desorption.", "r²SCAN+rVV10": 1.21, "CCSD(T) on a cluster": 1.14, "HSE06-D3(BJ)": 1.27, "rev-vdW-DF2": 1.22, "RPBE": 1.89, "ωB97M-V": 1.09}], "agreement": {"margin": 0.03, "all methods but CCSD(T) on a cluster and RPBE": {"on_each_member's_sign": {"agree": 2, "disagree": 0}, "on_each_pair's_order": {"agree": 1, "disagree": 0}}, "all methods": {"on_each_member's_sign": {"agree": 2, "disagree": 0}, "on_each_pair's_order": {"agree": 0, "disagree": 0, "too_close_to_tell": 1}}, "HSE06-D3(BJ) against r²SCAN+rVV10": {"on_each_member's_sign": {"agree": 2, "disagree": 0}, "on_each_pair's_order": {"agree": 1, "disagree": 0}, "mean_difference": 0.105, "mean_absolute_difference_as_percent_of_the_mean_size": 9.9, "mean_absolute_difference_in_changes_between_members_as_percent_of_their_mean_size": 30.0}, "rev-vdW-DF2 against r²SCAN+rVV10": {"on_each_member's_sign": {"agree": 2, "disagree": 0}, "on_each_pair's_order": {"agree": 1, "disagree": 0}, "mean_difference": 0.055, "mean_absolute_difference_as_percent_of_the_mean_size": 5.2, "mean_absolute_difference_in_changes_between_members_as_percent_of_their_mean_size": 30.0}, "ωB97M-V against r²SCAN+rVV10": {"on_each_member's_sign": {"agree": 2, "disagree": 0}, "on_each_pair's_order": {"agree": 1, "disagree": 0}, "mean_difference": 0.0, "mean_absolute_difference_as_percent_of_the_mean_size": 11.3, "mean_absolute_difference_in_changes_between_members_as_percent_of_their_mean_size": 80.0}, "CCSD(T) on a cluster against r²SCAN+rVV10": {"on_each_member's_sign": {"agree": 2, "disagree": 0}, "on_each_pair's_order": {"agree": 0, "disagree": 0, "too_close_to_tell": 1}, "mean_difference": 0.07, "mean_absolute_difference_as_percent_of_the_mean_size": 13.2, "mean_absolute_difference_in_changes_between_members_as_percent_of_their_mean_size": 93.3}, "RPBE against r²SCAN+rVV10": {"on_each_member's_sign": {"agree": 2, "disagree": 0}, "on_each_pair's_order": {"agree": 1, "disagree": 0}, "mean_difference": 0.56, "mean_absolute_difference_as_percent_of_the_mean_size": 52.8, "mean_absolute_difference_in_changes_between_members_as_percent_of_their_mean_size": 80.0}}}, {"quantity": "the saddle's energy from the gas, in eV", "methods_and_checks": ["Plane-wave PAW DFT on slabs in the DFT code, with no zero-point terms. A learned potential proposed the structures, r²SCAN+rVV10 converged them, and any other method is a single point on those. Where 17 saddles from the same search were set against experiments, mostly for small molecules on silicon and metals, r²SCAN+rVV10's energy from the gas was off by 0.38 eV on average (70% of their mean size), and too low in 16. Against seven measured activation energies of eliminations from silanes, halodisilanes and germanes in the gas, r²SCAN+rVV10 with zero-point terms was off by 0.18 eV on average (8%), and missed our mark on the changes between like reactions (0.28 eV off, or about 100% of their mean size). On those molecules ωB97M-V (7%) and CCSD(T) (5%) met our marks. The highest step of one atom's removal didn't predict the measured activation energies of eight whole etches of Si and SiO₂, and missed our mark. Three of those, all by halogens or their atoms, had a stage for which no path to a stable product was found, and the other five were off by 0.8 eV on average (about 80%). RPBE has no dispersion term, so can put a state that dispersion binds, as it does a large adsorbed molecule, far too high. The methods' agreement is therefore also counted without it. A value “on a cluster” is a hybrid's on the slab, corrected to the named method on a cluster that is cut from it, and so isn't independent of that hybrid's."], "members": [{"member": "0, (*O)₂SiF₂, bond to *O (a back bond)", "note": "A proton is held on the way by the surface's own O, so the surface helps this path as a base or a relay would. ", "r²SCAN+rVV10": -0.45, "CCSD(T) on a cluster": -0.04, "HSE06-D3(BJ)": -0.24, "rev-vdW-DF2": -0.29, "RPBE": 0.49, "ωB97M-V": -0.18}, {"member": "1, (*O)SiF₃, bond to *O (a back bond)", "note": "Its own record lists a doubt.", "r²SCAN+rVV10": -0.29, "CCSD(T) on a cluster": 0.15, "HSE06-D3(BJ)": 0.04, "rev-vdW-DF2": -0.02, "RPBE": 1.19, "ωB97M-V": -0.02}], "agreement": {"margin": 0.03, "all methods but CCSD(T) on a cluster and RPBE": {"on_each_member's_sign": {"agree": 1, "disagree": 1}, "on_each_pair's_order": {"agree": 1, "disagree": 0}}, "all methods": {"on_each_member's_sign": {"agree": 0, "disagree": 2}, "on_each_pair's_order": {"agree": 1, "disagree": 0}}, "HSE06-D3(BJ) against r²SCAN+rVV10": {"on_each_member's_sign": {"agree": 1, "disagree": 1}, "on_each_pair's_order": {"agree": 1, "disagree": 0}, "mean_difference": 0.27, "mean_absolute_difference_as_percent_of_the_mean_size": 73.0, "mean_absolute_difference_in_changes_between_members_as_percent_of_their_mean_size": 75.0}, "rev-vdW-DF2 against r²SCAN+rVV10": {"on_each_member's_sign": {"agree": 1, "disagree": 0, "too_close_to_tell": 1}, "on_each_pair's_order": {"agree": 1, "disagree": 0}, "mean_difference": 0.215, "mean_absolute_difference_as_percent_of_the_mean_size": 58.1, "mean_absolute_difference_in_changes_between_members_as_percent_of_their_mean_size": 68.7}, "ωB97M-V against r²SCAN+rVV10": {"on_each_member's_sign": {"agree": 1, "disagree": 0, "too_close_to_tell": 1}, "on_each_pair's_order": {"agree": 1, "disagree": 0}, "mean_difference": 0.27, "mean_absolute_difference_as_percent_of_the_mean_size": 73.0, "mean_absolute_difference_in_changes_between_members_as_percent_of_their_mean_size": 0.0}, "CCSD(T) on a cluster against r²SCAN+rVV10": {"on_each_member's_sign": {"agree": 1, "disagree": 1}, "on_each_pair's_order": {"agree": 1, "disagree": 0}, "mean_difference": 0.425, "mean_absolute_difference_as_percent_of_the_mean_size": 114.9, "mean_absolute_difference_in_changes_between_members_as_percent_of_their_mean_size": 18.7}, "RPBE against r²SCAN+rVV10": {"on_each_member's_sign": {"agree": 0, "disagree": 2}, "on_each_pair's_order": {"agree": 1, "disagree": 0}, "mean_difference": 1.21, "mean_absolute_difference_as_percent_of_the_mean_size": 327.0, "mean_absolute_difference_in_changes_between_members_as_percent_of_their_mean_size": 337.5}}}, {"quantity": "the adsorption energy, in eV", "methods_and_checks": ["Plane-wave PAW DFT on slabs in the DFT code, with no zero-point terms. A learned potential proposed the structures, r²SCAN+rVV10 converged them, and any other method is a single point on those. Where 17 saddles from the same search were set against experiments, mostly for small molecules on silicon and metals, r²SCAN+rVV10's energy from the gas was off by 0.38 eV on average (70% of their mean size), and too low in 16. Against seven measured activation energies of eliminations from silanes, halodisilanes and germanes in the gas, r²SCAN+rVV10 with zero-point terms was off by 0.18 eV on average (8%), and missed our mark on the changes between like reactions (0.28 eV off, or about 100% of their mean size). On those molecules ωB97M-V (7%) and CCSD(T) (5%) met our marks. The highest step of one atom's removal didn't predict the measured activation energies of eight whole etches of Si and SiO₂, and missed our mark. Three of those, all by halogens or their atoms, had a stage for which no path to a stable product was found, and the other five were off by 0.8 eV on average (about 80%). RPBE has no dispersion term, so can put a state that dispersion binds, as it does a large adsorbed molecule, far too high. The methods' agreement is therefore also counted without it. A value “on a cluster” is a hybrid's on the slab, corrected to the named method on a cluster that is cut from it, and so isn't independent of that hybrid's."], "members": [{"member": "0, (*O)₂SiF₂, bond to *O (a back bond)", "r²SCAN+rVV10": -1.36, "CCSD(T) on a cluster": -1.16, "HSE06-D3(BJ)": -1.3, "rev-vdW-DF2": -1.3, "RPBE": -0.86, "ωB97M-V": -1.2}, {"member": "1, (*O)SiF₃, bond to *O (a back bond)", "note": "Its own record lists a doubt.", "r²SCAN+rVV10": -1.2, "CCSD(T) on a cluster": -0.99, "HSE06-D3(BJ)": -1.1, "rev-vdW-DF2": -1.09, "RPBE": -0.7, "ωB97M-V": -1.01}], "agreement": {"margin": 0.03, "all methods but CCSD(T) on a cluster and RPBE": {"on_each_member's_sign": {"agree": 2, "disagree": 0}, "on_each_pair's_order": {"agree": 1, "disagree": 0}}, "all methods": {"on_each_member's_sign": {"agree": 2, "disagree": 0}, "on_each_pair's_order": {"agree": 1, "disagree": 0}}, "HSE06-D3(BJ) against r²SCAN+rVV10": {"on_each_member's_sign": {"agree": 2, "disagree": 0}, "on_each_pair's_order": {"agree": 1, "disagree": 0}, "mean_difference": 0.08, "mean_absolute_difference_as_percent_of_the_mean_size": 6.2, "mean_absolute_difference_in_changes_between_members_as_percent_of_their_mean_size": 25.0}, "rev-vdW-DF2 against r²SCAN+rVV10": {"on_each_member's_sign": {"agree": 2, "disagree": 0}, "on_each_pair's_order": {"agree": 1, "disagree": 0}, "mean_difference": 0.085, "mean_absolute_difference_as_percent_of_the_mean_size": 6.6, "mean_absolute_difference_in_changes_between_members_as_percent_of_their_mean_size": 31.2}, "ωB97M-V against r²SCAN+rVV10": {"on_each_member's_sign": {"agree": 2, "disagree": 0}, "on_each_pair's_order": {"agree": 1, "disagree": 0}, "mean_difference": 0.175, "mean_absolute_difference_as_percent_of_the_mean_size": 13.7, "mean_absolute_difference_in_changes_between_members_as_percent_of_their_mean_size": 18.7}, "CCSD(T) on a cluster against r²SCAN+rVV10": {"on_each_member's_sign": {"agree": 2, "disagree": 0}, "on_each_pair's_order": {"agree": 1, "disagree": 0}, "mean_difference": 0.205, "mean_absolute_difference_as_percent_of_the_mean_size": 16.0, "mean_absolute_difference_in_changes_between_members_as_percent_of_their_mean_size": 6.2}, "RPBE against r²SCAN+rVV10": {"on_each_member's_sign": {"agree": 2, "disagree": 0}, "on_each_pair's_order": {"agree": 1, "disagree": 0}, "mean_difference": 0.5, "mean_absolute_difference_as_percent_of_the_mean_size": 39.1, "mean_absolute_difference_in_changes_between_members_as_percent_of_their_mean_size": 0.0}}}, {"quantity": "the reaction energy, in eV", "methods_and_checks": ["Plane-wave PAW DFT on slabs in the DFT code, with no zero-point terms. A learned potential proposed the structures, r²SCAN+rVV10 converged them, and any other method is a single point on those. Where 17 saddles from the same search were set against experiments, mostly for small molecules on silicon and metals, r²SCAN+rVV10's energy from the gas was off by 0.38 eV on average (70% of their mean size), and too low in 16. Against seven measured activation energies of eliminations from silanes, halodisilanes and germanes in the gas, r²SCAN+rVV10 with zero-point terms was off by 0.18 eV on average (8%), and missed our mark on the changes between like reactions (0.28 eV off, or about 100% of their mean size). On those molecules ωB97M-V (7%) and CCSD(T) (5%) met our marks. The highest step of one atom's removal didn't predict the measured activation energies of eight whole etches of Si and SiO₂, and missed our mark. Three of those, all by halogens or their atoms, had a stage for which no path to a stable product was found, and the other five were off by 0.8 eV on average (about 80%). RPBE has no dispersion term, so can put a state that dispersion binds, as it does a large adsorbed molecule, far too high. The methods' agreement is therefore also counted without it. A value “on a cluster” is a hybrid's on the slab, corrected to the named method on a cluster that is cut from it, and so isn't independent of that hybrid's."], "members": [{"member": "0, (*O)₂SiF₂, bond to *O (a back bond)", "r²SCAN+rVV10": -0.45, "CCSD(T) on a cluster": -0.3, "HSE06-D3(BJ)": -0.27, "rev-vdW-DF2": -0.3, "RPBE": 0.1, "ωB97M-V": -0.37}, {"member": "1, (*O)SiF₃, bond to *O (a back bond)", "note": "Its own record lists a doubt.", "r²SCAN+rVV10": -0.22, "CCSD(T) on a cluster": -0.23, "HSE06-D3(BJ)": -0.24, "rev-vdW-DF2": -0.38, "RPBE": -1.08, "ωB97M-V": -0.17}], "agreement": {"margin": 0.03, "all methods but CCSD(T) on a cluster and RPBE": {"on_each_member's_sign": {"agree": 2, "disagree": 0}, "on_each_pair's_order": {"agree": 0, "disagree": 1}}, "all methods": {"on_each_member's_sign": {"agree": 1, "disagree": 1}, "on_each_pair's_order": {"agree": 0, "disagree": 1}}, "HSE06-D3(BJ) against r²SCAN+rVV10": {"on_each_member's_sign": {"agree": 2, "disagree": 0}, "on_each_pair's_order": {"agree": 0, "disagree": 0, "too_close_to_tell": 1}, "mean_difference": 0.08, "mean_absolute_difference_as_percent_of_the_mean_size": 29.9, "mean_absolute_difference_in_changes_between_members_as_percent_of_their_mean_size": 87.0}, "rev-vdW-DF2 against r²SCAN+rVV10": {"on_each_member's_sign": {"agree": 2, "disagree": 0}, "on_each_pair's_order": {"agree": 0, "disagree": 1}, "mean_difference": -0.005, "mean_absolute_difference_as_percent_of_the_mean_size": 46.3, "mean_absolute_difference_in_changes_between_members_as_percent_of_their_mean_size": 134.8}, "ωB97M-V against r²SCAN+rVV10": {"on_each_member's_sign": {"agree": 2, "disagree": 0}, "on_each_pair's_order": {"agree": 1, "disagree": 0}, "mean_difference": 0.065, "mean_absolute_difference_as_percent_of_the_mean_size": 19.4, "mean_absolute_difference_in_changes_between_members_as_percent_of_their_mean_size": 13.0}, "CCSD(T) on a cluster against r²SCAN+rVV10": {"on_each_member's_sign": {"agree": 2, "disagree": 0}, "on_each_pair's_order": {"agree": 1, "disagree": 0}, "mean_difference": 0.07, "mean_absolute_difference_as_percent_of_the_mean_size": 23.9, "mean_absolute_difference_in_changes_between_members_as_percent_of_their_mean_size": 69.6}, "RPBE against r²SCAN+rVV10": {"on_each_member's_sign": {"agree": 1, "disagree": 1}, "on_each_pair's_order": {"agree": 0, "disagree": 1}, "mean_difference": -0.155, "mean_absolute_difference_as_percent_of_the_mean_size": 210.4, "mean_absolute_difference_in_changes_between_members_as_percent_of_their_mean_size": 613.0}}}]}